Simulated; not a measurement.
{"formula": "Ac3Zn2MnO9", "space_group": "P-3m1", "property": "relaxed structure and formation energy", "method": {"name": "r²SCAN+U (U = 1.7 eV on Mn)", "program": "dft", "known_error": "On oxides and halides with a U in our tests, it missed measured formation enthalpies by 0.03 eV per atom and volumes by 1% on average."}, "notes": ["A learned potential took the relaxation's first steps, and DFT finished it. No distortion of lower symmetry was looked for, except any that an order of spins or orbitals brings, so the crystal may be unstable against one.", "The values with spin–orbit coupling rest on a further run, with no atom moved and the spins started along c. All the others leave it out.", "The hull is built from a list of measured and predicted phases of these elements, in the same method. Most of those were relaxed by a learned potential and then loosely by DFT, which in a few left the potential's cell as it was.", "The energies of the metals with a U, and of O₂, F₂ and Cl₂, each have a shift that is fitted to measured formation enthalpies.", "The states at the Fermi level are averaged over about 0.1 eV.", "A label such as Ac1 counts that element's sites, in the structure's order.", "The formation energy is relative to hcp Zn, Mn's fitted energy, fcc Ac and O₂'s fitted energy.", "Our list of phases has no other structure of this formula, so none was compared.", "Actinium has no stable isotope, so this crystal is radioactive.", "r²SCAN+U can choose the wrong magnetic order, or give one to a crystal that really has none."], "caution": "Some of these results are doubtful; see the notes after them.", "values": {"formation_energy_eV_per_atom": -2.773, "energy_above_hull_meV_per_atom": 35, "band_gap_eV": 0.0, "states_at_fermi_level_per_eV_per_atom": 0.1, "unenhanced_sommerfeld_coefficient_mJ_per_K2_per_mol_of_atoms": 0.24, "density_g_per_cm3": 9.07, "volume_Å3_per_atom": 12.34, "magnetic_order": "ferromagnetic", "kind_of_order_is_decided_in_this_method": true, "net_moment_μB_per_formula_unit": 4.0, "formation_energy_with_spin_orbit_eV_per_atom": -2.767, "band_gap_with_spin_orbit_eV": 0.0, "states_at_fermi_level_with_spin_orbit_per_eV_per_atom": 0.1, "dimensions_of_bonding": 3, "is_polar": false, "nearest_neighbours_Å": {"Mn–O": 1.9, "Zn–O": 1.99, "Ac–O": 2.78}, "neighbours": {"Zn": "6 O (3 at 1.99 and 3 at 2.04 Å) [ZnO₆ octahedron]", "Mn": "6 O at 1.90 Å [MnO₆ octahedron]", "Ac1": "12 O (6 at 2.79 and 6 at 2.81 Å) [AcO₁₂ cuboctahedron]", "Ac2": "12 O (3 at 2.78, 6 at 2.79 and 3 at 2.81 Å) [AcO₁₂ cuboctahedron]", "O1": "2 Zn at 1.99 Å (180° apart) and 4 Ac (2 at 2.78 and 2 at 2.79 Å)", "O2": "1 Mn at 1.90 Å, 1 Zn at 2.04 Å (Mn–O–Zn 180°) and 4 Ac (2 at 2.79 and 2 at 2.81 Å)"}, "shortest_distances_of_other_pairs_Å": {"Zn–Ac": 3.4, "Mn–Ac": 3.43, "Zn–Mn": 3.94, "Ac–Ac": 3.94, "Zn–Zn": 3.98}, "lowest_mixture_of_other_formulas": [{"formula": "Ac2ZnMnO6", "space_group": "C2/m", "share_of_atoms": 0.667, "formation_energy_eV_per_atom": -2.914, "structure_is_from": "Alexandria"}, {"formula": "Ac2O2(O2)", "space_group": "C2/m", "share_of_atoms": 0.2, "formation_energy_eV_per_atom": -3.186, "structure_is_by_analogy": true}, {"formula": "ZnO", "space_group": "P6_3mc", "share_of_atoms": 0.133, "formation_energy_eV_per_atom": -1.71, "structure_is_from": "the Materials Project"}], "energy_above_that_mixture_meV_per_atom": 35}, "structure": {"cell": {"a": 5.578, "c": 6.872}, "sites": [["Zn", "2d", "1/3", "2/3", 0.3299], ["Mn", "1a", 0, 0, 0], ["Ac", "1b", 0, 0, 0.5], ["Ac", "2d", "1/3", "2/3", 0.8301], ["O", "3f", 0.5, 0, 0.5], ["O", "6i", 0.1606, 0.8394, 0.159]], "relaxed_in": "r²SCAN+U (U = 1.7 eV on Mn)", "before_relaxation": {"source": "a calculated one from the Alexandria database", "space_group": "P-3m1", "cell": {"a": 5.633, "c": 6.934}, "sites": [["Zn", "2d", "1/3", "2/3", 0.3299], ["Mn", "1a", 0, 0, 0], ["Ac", "1b", 0, 0, 0.5], ["Ac", "2d", "1/3", "2/3", 0.8285], ["O", "3f", 0.5, 0, 0.5], ["O", "6i", 0.161, 0.839, 0.1598]]}}, "notes_on_the_results": {"notes": ["Through its 6 O, Zn shares faces with 8 Ac, and corners with 3 Zn (Zn–O–Zn 180°) and 3 Mn. Through its 6 O, Mn shares faces with 8 Ac, and corners with 6 Zn. Through its 12 O, Ac1 shares faces with 6 Zn, 2 Mn and 6 Ac, and corners with 12 Ac. Through its 12 O, Ac2 shares faces with 5 Zn, 3 Mn and 6 Ac, and corners with 12 Ac.", "The Mn ions lie on a symmetry axis and, by a rough count from the net moment, may have their d level partly filled, and no run started from a Jahn–Teller distortion that alternates from ion to ion. So r²SCAN+U could have missed a gap that needs such a distortion, or an order of the orbitals or charges.", "Occupations of the d shells' natural orbitals, out of 1 for each spin, with U = 1.7 eV on Mn: Mn, majority 0.99 × 3, 0.49 × 2 and minority 0.33 × 2, 0.13 × 3.", "The electrons with a U may settle in several states, and this is the lowest that a search found in this cell.", "It has no gap, as the valence and conduction bands overlap, by at least 0.46 eV.", "With spin–orbit coupling it has no gap, as the valence and conduction bands, of both spins together, overlap by at least 0.45 eV. Without it there is none, as they overlap by at least 0.46 eV. The two overlaps come from different k-points, so a change in them needn't all be the coupling's.", "The crystal comes out as a metal with its U, which suits insulators: a U favours moments, and an order of charges or orbitals that would open a gap can be missed."]}, "run_times": {"relaxation_and_ground_state": ["The learned potential PET-OMat, first guess at the structure, which DFT may not use (15 atoms): 14 s on 4 vCPUs (Intel Xeon).", "r²SCAN+U single point, 18 runs (15 atoms): from 8 s (135 k-points, light settings) to 66 s (4×4×4 k-mesh, spin-polarised) on 4 vCPUs, summing to 8.1 min.", "r²SCAN+U single point, 9 runs (spin-polarised): from 18 s (30 atoms, 72 k-points, light settings) to 4.6 min (30 atoms, 270 k-points) on 16 vCPUs, summing to 11 min.", "r²SCAN+U single point (60 atoms, 120 k-points, spin-polarised): 2.6 min on 32 vCPUs (AMD EPYC).", "r²SCAN+U search for the lowest filling of the orbitals, 2 runs (15 atoms, 18 k-points, spin-polarised, light settings): 15 to 25 s each on 4 vCPUs (Intel Xeon).", "r²SCAN+U relaxation, 3 runs (spin-polarised): from 58 s (15 atoms, 288 k-points, 5 steps) to 16 min (30 atoms, 120 k-points, 10 steps) on 16 vCPUs, summing to 28 min.", "r²SCAN+U single point with band energies, 4 runs (15 atoms, 525 k-points, spin-polarised): from 21 s (bands at 6 k-points) to 72 s (bands at 131 k-points) on 16 vCPUs, summing to 3.2 min.", "r²SCAN+U single point with density of states (15 atoms, 135 k-points, 1,080-point k-mesh for the density of states, spin-polarised): 38 s on 16 vCPUs (Intel Xeon).", "r²SCAN+U+SOC single point with density of states (15 atoms, 135 k-points, 1,080-point k-mesh for the density of states): 2.1 min on 16 vCPUs (AMD EPYC).", "r²SCAN+U+SOC single point with band energies (15 atoms, 135 k-points, bands at 15 k-points): 2.2 min on 16 vCPUs (Intel Xeon).", "Together these used 15 vCPU-hours."]}}